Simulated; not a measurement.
{"formula": "NbIr", "space_group": "P4/mmm", "property": "the elastic constants, and the bulk, shear and Young's moduli, in a hybrid", "method": {"name": "small strains in a hybrid, starting from the crystal as relaxed in B3LYP", "program": "dft", "run_in": "B3LYP", "as_run": ["The DFT code strained the relaxed crystal in B3LYP. Its stresses are corrected for a coarse k-mesh by runs of r²SCAN. r²SCAN has next to no gap there, so that correction is rough. With unscreened exchange a metal's shear constants may be further off."], "in_general": "The crystal is strained slightly along each independent direction, in the hybrid that relaxed it and its own magnetic order. Each cell's atoms are relaxed on a coarse k-mesh, and r²SCAN's change of stress on a fine one corrects for that, except in a magnetic or correlated insulator, or where a strain nearly closes r²SCAN's gap. The moduli are Hill's means at 0 K. The DFT code relaxes the crystal and each strained cell's atoms, and gives the stresses. Our own scripts combine them and fit the constants.", "caveats": ["Those differ slightly, which adds to the error of any difference between the runs, and can by itself fail a check."]}, "caution": "Some of these results are doubtful; see the notes after them.", "structure": {"cell": {"a": 2.885, "c": 3.906}, "sites": [["Nb", "1a", 0, 0, 0], ["Ir", "1d", 0.5, 0.5, 0.5]], "relaxed_in": "B3LYP", "starting_structure": "a measured one from the Crystallography Open Database"}, "values": {"bulk_modulus_in_GPa": 260, "shear_modulus_in_GPa": 97, "Young's_modulus_in_GPa": 260}, "notes_on_the_results": {"notes": ["The DFT code strained the relaxed crystal in B3LYP. Its stresses are corrected for a coarse k-mesh by runs of r²SCAN. r²SCAN has next to no gap there, so that correction is rough. With unscreened exchange a metal's shear constants may be further off.", "Elastic constants in GPa (atoms relaxed under strains of about 2%, x along a and y in the plane of a and b): C₁₁ = 423, C₁₂ = 167, C₁₃ = 176, C₃₃ = 461, C₄₄ = 111, C₆₆ = 43.6.", "A polycrystal, by Hill's mean: bulk modulus 260 GPa, shear modulus 97.3 GPa, Young's modulus 260 GPa, Poisson's ratio 0.33.", "With 1,944 k-points on the coarse mesh in place of 1,372, the bulk and shear moduli are 260 and 98.7 GPa, and single strains' stiffnesses move by up to 3%.", "Held at the hybrid's lattice and not its own, and with its atoms relaxed, r²SCAN gives a bulk modulus of 246 GPa and a shear modulus of 98.7 GPa."], "on_the_method": {"caveats": ["With 1,944 k-points on the coarse mesh in place of 1,372, the bulk and shear moduli are 260 and 98.7 GPa, and single strains' stiffnesses move by up to 3%."]}}, "run_times": {"this_calculation": ["r²SCAN relaxation in a fixed cell for the elastic constants, 5 runs (2 atoms, 16,464 k-points, 1 step): 6 to 27 s each on 16 vCPUs (AMD EPYC), summing to 70 s.", "B3LYP relaxation in a fixed cell for the elastic constants, 4 runs (2 atoms, 1,372 k-points, 1 step): 37 to 57 s each on 16 vCPUs (AMD EPYC), summing to 3.1 min.", "r²SCAN single point for the elastic constants, 8 runs (2 atoms): from 8 s (1,372 k-points) to 14 s (1,944 k-points) on 4 vCPUs (Intel Xeon), summing to 84 s.", "r²SCAN single point for the elastic constants, 2 runs (2 atoms, 16,464 k-points): 16 s each on 16 vCPUs (AMD EPYC).", "r²SCAN single point for the elastic constants, 2 runs (2 atoms, 16,464 k-points): 40 to 41 s each on 4 vCPUs (Intel Xeon).", "B3LYP single point for the elastic constants, 4 runs (2 atoms, 1,944 k-points): 52 s to 2.1 min each on 16 vCPUs (AMD EPYC), summing to 5.8 min.", "Together these used 3.0 vCPU-hours."]}}